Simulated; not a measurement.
{"formula": "MgHg2CdTe4", "space_group": "I-42m", "property": "point defect", "of": {"defect": "Li on Mg's site"}, "method": {"name": "HSE06 supercell at one k-point, with the atoms held where r²SCAN+rVV10 left them after a search in PBEsol, and corrected for its size", "program": "VASP 6.6.1, with our DFT code for the band gap and the permittivities, and pydefect 0.10.1 for the correction", "known_error": "Only two deep acceptors' levels were checked, which were 0.06 and 0.13 eV deeper than measured."}, "notes": ["Charges from +1 to −1 were calculated, in a supercell of 48 atoms whose images lie 12.2 Å apart. There, at one mean-value k-point, away from Γ, VASP relaxed ten defect structures with PBEsol, and then, with r²SCAN+rVV10, the best at each charge that the defect held. A relaxation stops, often at its first step in the second functional, once it is predicted to gain under 4 meV more in the first or 8 meV in the second, and that gain is counted. One that runs out of steps may have up to 50 meV left. The size correction (after Kumagai and Oba) uses a static permittivity of 13.0 to 15.5 by axis.", "This Li has no valence electron left to give once the defect's charge is −1, so at +1 the further holes are on the host's atoms. Only the nearest neighbours are listed, so longer bonds may be left out.", "The remaining notes are on the crystal's structure and ground state.", "The ground state's two gaps alone don't show whether spin–orbit coupling has inverted the bands.", "Without spin–orbit coupling, a narrow gap in r²SCAN+rVV10 of a compound of Sb, Te, Hg or Tl can be too wide as well as too narrow.", "With spin–orbit coupling a gap in r²SCAN+rVV10 is usually too narrow, unless the bands are inverted, so it needn't be nearer the real one than the gap without."], "caution": "Some of these results are doubtful; see the notes after them.", "structure": {"cell": {"a": 6.513, "c": 12.954}, "sites": [["Mg", "2a", 0, 0, 0], ["Hg", "4d", 0, 0.5, 0.25], ["Cd", "2b", 0, 0, 0.5], ["Te", "8i", 0.2475, 0.2475, 0.1231]], "relaxed_in": "r²SCAN+rVV10", "starting_structure": "a calculated one from the Alexandria database"}, "values": {"host_band_gap_eV": 1.11, "stable_charges": [1, -1], "further_charges_may_be_stable": true, "transition_levels": [{"charges": "+1/-1", "above_valence_band_eV": 0.12, "below_conduction_band_eV": 0.99}]}, "ground_state": {"method": "r²SCAN+rVV10", "program": "our DFT code", "energy_above_hull_meV_per_atom": 11, "magnetic_order": "none"}, "notes_on_the_results": {"notes": ["VASP then ran HSE06 on three of the defect's structures and on the perfect cell, with the atoms held. Those are the states that were stable in r²SCAN or might become so, and the hybrid hasn't tested any other charge. The valence-band top is the perfect cell's highest level, moved by r²SCAN's step from its k-point to the true top, and the gap of 1.1 eV is HSE06's by our DFT code. These values leave out spin–orbit coupling, which narrows the ground state's gap by 0.24 eV.", "As the Fermi level rises through the gap, the defect's charge goes from +1 to −1. (+1/−1) lies 0.12 eV above the valence-band top and 0.99 eV below the conduction-band bottom. It takes more than one electron at once, but there the charge 0 lies 0.10 eV higher by a hydrogen-like estimate, so near that a negative U isn't shown.", "Counting from the valence-band top, the study from r²SCAN+rVV10's energies, in the same gap, has (0/−1) shallow, about 0.028 eV from the valence-band top by a hydrogen-like model.", "At a charge of −1, it has 4 Te at 2.69 Å, where Mg had 4 Te at 2.78 Å. At a charge of +1, it has 4 Te at 2.58 to 2.74 Å, where Mg had 4 Te at 2.78 Å, and lies 0.5 Å off the site, and 2 Te atoms have moved 0.8 to 0.9 Å off their sites, and two Te have formed a bond of 2.85 Å.", "In HSE06 some of the charge is in a band at a charge of 0, so that state is left out.", "These further numbers aren't settled. A state at a charge of 0 isn't counted, since some of the charge is in a band. If it is counted, then by HSE06's own states, at +1, 0 and −1, (+1/0) lies 0.11 eV above the valence-band top, and (0/−1) lies 0.14 eV above the valence-band top. The energy of so spread a hole depends on the cell. At its one k-point, the perfect crystal's highest filled level lies 0.11 eV below the valence-band top, and the hole gains up to 0.08 eV by exchange with itself.", "A charge of 0 came out stable in r²SCAN, and here its energy is only an estimate, so the level that skips it may be false."]}, "run_times": {"this_property": ["Our DFT code, r²SCAN single point, 2 runs (8 atoms): 9 s (32 k-points) and 15 s (147 k-points) on 4 vCPUs (AMD EPYC).", "Our DFT code, r²SCAN single point with band energies, 3 runs (8 atoms, 75 k-points): from 11 s (bands at 3 k-points) to 27 s (bands at 61 k-points) on 4 vCPUs (AMD EPYC), summing to 50 s.", "Our DFT code, HSE06 single point (8 atoms, 75 k-points): 44 s on 16 vCPUs (AMD EPYC).", "Our DFT code, r²SCAN DFPT Γ-point phonons, permittivity and Born charges with their ground state (8 atoms, 147 k-points, further k-points of its own for the field's response): 89 s on 16 vCPUs (AMD EPYC).", "pydefect, finite-size charge corrections, 11 runs: 2 to 3 s each on 4 vCPUs, summing to 27 s.", "Its runs, timed or not, include those on the perfect crystal, and the semilocal search for the defect's structures."]}}